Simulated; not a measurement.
{"formula": "MnNiRuAl", "space_group": "F-43m", "property": "Mössbauer parameters", "of": {"nucleus": "99Ru"}, "method": {"name": "r²SCAN", "program": "dft", "known_error": "In our tests its isomer shifts missed 11 measured ones by 0.06 mm/s on average, of a range of 1.9."}, "notes": ["The parameters are for atoms at rest. Velocities are for the γ ray of 89.4 keV.", "The hyperfine field rests on the calculated magnetic order, leaves out its orbital and dipolar parts, which can be as large, and isn't given as a value. In our tests on two oxides, with parallel spins, it was 0.9 and 2.9 times the measured one.", "The isomer shift is against Ru metal, from the density at the nucleus by a straight line that is fitted to the measured shifts of 11 sites. Four of those are complex ions, which we calculated in salts of our own choice.", "The remaining notes are on the crystal's structure and ground state.", "r²SCAN can give a metal moments that are too large, or that the real one lacks, and can choose the wrong order."], "values": {"sites": {"Ru": {"isomer_shift_mm_per_s": -0.31, "quadrupole_coupling_mm_per_s": 0, "contact_hyperfine_field_T": null}}}, "structure": {"cell": {"a": 5.875}, "sites": [["Mn", "4a", 0, 0, 0], ["Ni", "4c", 0.25, 0.25, 0.25], ["Ru", "4d", 0.75, 0.75, 0.75], ["Al", "4b", 0.5, 0.5, 0.5]], "relaxed_in": "r²SCAN", "starting_structure": "a calculated one from the Open Quantum Materials Database"}, "ground_state": {"method": "r²SCAN", "program": "dft", "energy_above_hull_meV_per_atom": 41, "magnetic_order": "ferromagnetic"}, "notes_on_the_results": {"notes": ["At Ru the calculation gives a contact hyperfine field of −46.3 T, counted as positive along the crystal's net spin moment.", "By Löwdin's projections, Ru's d orbitals hold 7.68 electrons. These counts move charge from anions to cations, so they compare only between sites with like neighbours, and to about 0.03 electron."]}, "run_times": {"this_property": ["r²SCAN single point with electric field gradients (4 atoms, 27×27×27 k-mesh, spin-polarised): 43 s on 16 vCPUs (AMD EPYC).", "r²SCAN single point with electric field gradients (4 atoms, 20×20×20 k-mesh, spin-polarised): 68 s on 4 vCPUs (AMD EPYC).", "r²SCAN single point (4 atoms, 16×16×16 k-mesh, spin-polarised): 48 s on 4 vCPUs (AMD EPYC).", "Together these used 19 vCPU-minutes."]}}